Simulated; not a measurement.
{"formula": "BaZn2As2", "space_group": "Pnma", "property": "point defect", "of": {"defect": "Zn on As's site", "site": ["As", "4c", 0.4788, 0.25, 0.6595]}, "method": {"name": "r²SCAN supercell at one k-point, searched from several starting structures in PBEsol, corrected for its size, and set against HSE06's band edges", "program": "VASP 6.6.1, with our DFT code for the band edges and the permittivity, and pydefect 0.10.1 for the correction", "known_error": "This sort of defect wasn't checked systematically, but donors' levels deeper than 0.1 eV were 0.4 eV from measured ones on average, and anion vacancies' 0.6 eV; formation energies were 0.5 eV off for Schottky and Frenkel pairs, nearly all in halides, and a like calculation of neutral oxygen vacancies was 0.8 eV off."}, "notes": ["Only the nearest neighbours are listed, so longer bonds may be left out."], "caution": "Some of these results are doubtful; see the notes after them.", "structure": {"cell": {"a": 10.032, "b": 4.246, "c": 10.874}, "sites": [["Ba", "4c", 0.247, 0.25, 0.3262], ["Zn", "4c", 0.048, 0.25, 0.6172], ["Zn", "4c", 0.099, 0.25, 0.0505], ["As", "4c", 0.3504, 0.25, 0.0399], ["As", "4c", 0.4788, 0.25, 0.6595]], "relaxed_in": "r²SCAN", "starting_structure": "a measured one from the Crystallography Open Database"}, "values": {"host_band_gap_eV": 0.78, "stable_charges": [0, -1], "further_charges_may_be_stable": true, "transition_levels": [{"charges": "0/-1", "above_valence_band_eV": 0.23, "below_conduction_band_eV": 0.55}], "formation_energy_with_fermi_level_at_valence_band_top_eV": {"0": 1.62, "-1": 1.86, "-2": 2.79, "-3": 4.1}, "formation_energy_with_fermi_level_in_mid_gap_eV": 1.47, "growth_for_these_energies": {"favours_the_defect": "most", "chemical_potentials_from_elements_at_0_K_eV": {"Zn": -0.1, "As": -1.14}, "in_equilibrium_with": ["solid BaZn₁₃ from the Materials Project", "solid Ba₂ZnAs₂ from the Materials Project"]}, "opposite_growth": {"chemical_potentials_from_elements_at_0_K_eV": {"Zn": -0.57, "As": -0.07}, "in_equilibrium_with": ["solid BaAs₃ from the Materials Project", "solid Ba₃As₁₄ from the Materials Project"], "adds_to_formation_energy_eV": 1.54}, "unpaired_electrons": {"0": 1, "-1": 0}}, "ground_state": {"method": "r²SCAN", "program": "our DFT code", "energy_above_hull_meV_per_atom": 0, "magnetic_order": "none"}, "notes_on_the_results": {"notes": ["Charges from +3 to −3 were calculated, in a supercell of 60 atoms whose images lie 10.0 Å apart. There, at one mean-value k-point, away from Γ, VASP relaxed 23 defect structures with PBEsol, and then, with r²SCAN, the best at each charge that the defect held. A relaxation stops, often at its first step in the second functional, once it is predicted to gain under 4 meV more in the first or 8 meV in the second, and that gain is counted. One that runs out of steps may have up to 50 meV left. The size correction (after Kumagai and Oba) uses a static permittivity of 19 to 24 by axis, from our DFT code's perturbation theory with r²SCAN. That functional gives this crystal a direct gap of only 0.54 eV, so the permittivity is a rough one, from a coarse k-mesh that avoids the points of high symmetry. Of two sites it is on the one that is lowest at a charge of −3, by 0.16 eV in PBEsol. Its other charges were started only there, and on another site its levels may differ.", "Aligned by the mean electrostatic potential, HSE06's valence-band top lies 0.17 eV below r²SCAN's, and its conduction-band bottom 0.10 eV above r²SCAN's, whose gap is 0.51 eV with the supercell's settings. Unless it is said below, a deep level stays put while those edges move, so its depth changes by that edge's shift.", "At a charge of 0 the hole has a wide orbital made of the band's own states, so that hole's energy is counted from the valence-band top, and moves with it from r²SCAN to HSE06.", "At a charge of −1, it has 4 Zn at 2.43 to 2.49 Å and 2 Ba at 3.48 to 3.53 Å, where As had 4 Zn at 2.53 to 2.58 Å and 2 Ba at 3.48 Å. At a charge of 0, with one unpaired electron and 51% of the atoms' spin on three Zn and two As, it has 4 Zn at 2.44 to 2.54 Å and 2 Ba at 3.54 Å, where As had 4 Zn at 2.53 to 2.58 Å and 2 Ba at 3.48 Å.", "The following capture's numbers are only for information, and aren't settled, since a carrier has a wide orbital, which so small a cell confines. At a charge of 0 the defect can capture an electron from the conduction-band bottom, which frees 0.55 eV. The atoms then move, by 2.1 amu^½ Å in mass-weighted distance, and give 0.18 eV to phonons, so the emission peaks at 0.37 eV. Of that relaxation, 0.06 eV is the correction for the cell's size, mostly for the ions' polarisation beyond it. The motion and its forces are only those within the cell. By the forces that set off that motion, the phonons' mean energy is 19 meV, and so the Huang–Rhys factor is 9.3. That makes the band 0.14 eV wide at half its height in the cold, and 0.23 eV at 300 K. The two states' parabolas cross 0.19 eV up, which is the classical barrier to capture without light. Any error in HSE06's gap passes into these energies.", "These further numbers aren't settled. A state at a charge of +1 isn't counted, since a carrier is too loosely held for this method to be trusted on its energy. If it is counted, then by r²SCAN's own states, at +3, +2, +1, 0, −1, −2 and −3, (+1/0) lies 0.05 eV above the valence-band top. A carrier in a wide orbital is counted from its band edge there, and moves with it from r²SCAN to HSE06. The energy of so spread a hole depends on the cell. At its one k-point, the perfect crystal's highest filled level lies 0.26 eV below the valence-band top.", "These numbers aren't settled, and are only for information. With the Fermi level at the valence-band top, the formation energy came out at 2.42 eV at a charge of +3 and 1.92 eV at +2.", "The remaining notes are on the crystal's structure and ground state.", "Learned potentials relaxed some other structures of this formula and put them higher, and DFT didn't calculate them, so one may still be lower.", "At its size, the gap in r²SCAN is typically 20 to 40% too narrow, by our tests, and can be under half the real one."]}, "run_times": {"this_property": ["Our DFT code, r²SCAN single point (20 atoms, 24 k-points): 17 s on 4 vCPUs (Intel Xeon 6975P-C).", "Our DFT code, HSE06 single point (20 atoms, 32 k-points): 1.8 min on 32 vCPUs (AMD EPYC).", "Our DFT code, r²SCAN single point with band energies (20 atoms, 63 k-points, bands at 4 k-points): 18 s on 4 vCPUs (AMD EPYC 9R45).", "Our DFT code, r²SCAN DFPT permittivity and Born charges with their ground state (20 atoms, 20 k-points): 46 s on one H100 GPU.", "Our DFT code, r²SCAN DFPT Γ-point phonons with their ground state (20 atoms, 20 k-points): 24 min on 16 vCPUs (AMD EPYC).", "pydefect, finite-size charge corrections, 29 runs: 2 to 3 s each on 4 vCPUs, summing to 64 s.", "Its runs, timed or not, include those on the perfect crystal, and any on an element, but not those behind its hull of competing phases."]}}